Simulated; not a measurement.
{"formula": "La3Ni7B2", "space_group": "R-3m", "property": "plasma frequency and Fermi velocity", "method": {"name": "r²SCAN", "program": "Our DFT code and BoltzTraP2 26.3.1", "known_error": "In our tests on 28 metals, its plasma frequencies missed the measured ones by 13% in the median and were mostly too high, most of all in the magnets Fe and FeSn, at 1.7 and 2.6 times the measured."}, "notes": ["BoltzTraP2 interpolated the bands from 968 irreducible k-points. The sums over the Fermi surface are at 300 K, without spin–orbit coupling. The plasma frequency is Drude's, unscreened. All electrons are taken to have one mean free path λ, which isn't calculated. Correlations that make electrons heavier are left out."], "values": {"plasma_frequency_eV": 3.12, "rms_fermi_velocity_1e5_m_per_s": 2.77, "resistivity_times_mean_free_path_1e-16_ohm_m2": 14.9, "lowest_plasma_frequency_eV": 2.89, "highest_plasma_frequency_eV": 3.53, "resistivity_times_mean_free_path_along_best_axis_1e-16_ohm_m2": 12.3, "resistivity_times_mean_free_path_along_worst_axis_1e-16_ohm_m2": 16.6}, "structure": {"cell": {"a": 5.211, "c": 21.648}, "sites": [["La", "3a", 0, 0, 0], ["La", "6c", 0, 0, 0.1459], ["Ni", "3b", 0, 0, 0.5], ["Ni", "18h", 0.1631, 0.8369, 0.3978], ["B", "6c", 0, 0, 0.33]], "relaxed_in": "r²SCAN", "starting_structure": "a calculated one, made by putting other elements into a structure from the Materials Project or the Crystallography Open Database and relaxing it with the learned potential PET-OMat"}, "ground_state": {"method": "r²SCAN", "program": "our DFT code", "energy_above_hull_meV_per_atom": 43, "magnetic_order": "none"}, "repeats": [{"of": "a sum over the Fermi surface", "report": ["Fermi surface at 300 K, on the structure that our DFT code relaxed, by BoltzTraP2 on VASP's bands in r²SCAN without spin–orbit coupling.", "The plasma frequency is 2.88 eV in the ab plane and 3.53 along c, with a root mean square of 3.11. The root-mean-square velocity is 2.77 × 10⁵ m/s. On its own k-mesh and at 300 K, this sum has 0.68 states per eV and atom at the Fermi level.", "With one mean free path for all electrons, the resistivity times that path is 16.7 × 10⁻¹⁶ Ω m² in the ab plane and 12.3 along c, with a harmonic mean of 14.9.", "Each run chooses its own uniform k-mesh, which here has 10,584 points, so part of any difference from another run may be the mesh's."], "run_times": {"this_calculation": ["BoltzTraP2, band interpolation and Boltzmann transport, 4 runs (12 atoms, 7 bands): from 4 s (58 irreducible k-points) to 9 s (968 irreducible k-points) on 4 vCPUs (AMD EPYC), summing to 22 s."]}}], "notes_on_the_results": {"notes": ["The plasma frequency is 2.89 eV in the ab plane and 3.53 along c, with a root mean square of 3.12. On their own k-mesh, these sums have 0.69 states per eV and atom at the Fermi level.", "The resistivity times λ is 16.6 × 10⁻¹⁶ Ω m² in the ab plane and 12.3 along c, with a harmonic mean of 14.9."]}, "run_times": {"this_property": ["Our DFT code, r²SCAN single point with band energies (12 atoms, 320 k-points, bands at 58 k-points): 21 s on 4 vCPUs (AMD EPYC).", "Our DFT code, r²SCAN single point with band energies, 7 runs (12 atoms, 320 k-points): from 11 s (bands at 132 k-points) to 23 s (bands at 320 k-points) on 16 vCPUs (AMD EPYC), summing to 2.1 min.", "BoltzTraP2, band interpolation and Boltzmann transport, 4 runs (12 atoms, 7 bands): from 3 s (58 irreducible k-points) to 11 s (968 irreducible k-points) on 4 vCPUs (AMD EPYC), summing to 24 s.", "Together these used 37 vCPU-minutes."]}}